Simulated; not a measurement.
{"formula": "Ti3Ru2Zn", "space_group": "P4/mmm", "property": "Bader charges", "method": {"name": "r²SCAN, with Bader's analysis of the density", "program": "our DFT code", "known_error": "In our tests on over 100 crystals, our DFT code's and VASP's mean charges of an element differed by 0.01 e in the median, and by about 0.3 e at most, in perchlorates, where our DFT code's match a calculation with all the electrons."}, "notes": ["Sites are numbered by element in the order of the structure's list, and are given only where an element's atoms differ by 0.05 e or more.", "A Bader charge is not an oxidation state: in a salt it's usually smaller, and in an alloy it also counts how the atoms share the space.", "Our own script averages the atoms' charges, and gives any maximum of the density on a bond between two like atoms of a non-metal or metalloid to those atoms.", "Electrons between the atoms, as in an electride, count as an atom's unless the density has a maximum there."], "values": {"mean_charges_e": {"Ti": 1.36, "Ru": -1.55, "Zn": -0.98}, "charges_of_unlike_sites_e": {"Ti1": 1.44, "Ti2": 1.33}, "mean_basin_volumes_Å3": {"Ti": 9.9, "Ru": 20.4, "Zn": 17.6}}, "structure": {"cell": {"a": 3.087, "c": 9.237}, "sites": [["Ti", "1a", 0, 0, 0], ["Ti", "2g", 0, 0, 0.3272], ["Ru", "2h", 0.5, 0.5, 0.1669], ["Zn", "1d", 0.5, 0.5, 0.5]], "relaxed_in": "r²SCAN", "starting_structure": "a calculated one from the Alexandria database"}, "ground_state": {"method": "r²SCAN", "program": "our DFT code", "energy_above_hull_meV_per_atom": 18, "magnetic_order": "none"}, "run_times": {"this_property": ["Our DFT code, r²SCAN single point with Bader charges (6 atoms, 972 k-points): 12 s on 4 vCPUs (AMD EPYC)."]}}